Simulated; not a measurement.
{"formula": "C8H14N2O7S2", "space_group": "P2/c", "property": "orbital make-up of the electronic states", "method": {"name": "r²SCAN+rVV10, with Löwdin's projections of the states", "program": "our DFT code", "known_error": "In our tests on 61 crystals, our DFT code and VASP agreed within 0.05 eV on a centre and 1 point on a share nine times in ten, but another choice of orbitals often changes a share by 10 to 60% of itself, and typically moves a centre by 0.1 eV, or by 0.3 for an early metal's d and 0.7 for a metal's p."}, "notes": ["Our DFT code projects the states on free atoms' orbitals, made orthogonal by Löwdin's method, and our own script averages over energy, so counts and shares are approximate.", "A shell's centre is the mean energy of the middle 80% of its filled states, over all its element's atoms, and its marks are the means around their 10% and 90% points. Its count includes its share of the bonds, so a formally empty shell has one too.", "What a shell has below the lowest energy that is counted, as in the 2s bands of N, O and F, is left out, so its count can be short.", "Energies are from the valence-band top, and states are counted down to −12 eV. A shell may have gaps between its marks, so its centre is a mean and needn't be a level. Weight in a distant band can pull a mark far out, and the centre too.", "The shares of the highest filled and the lowest empty state are means over any states that are degenerate with them. Those within 0.3 eV can differ, since a flatter band nearby can outweigh that state.", "The rest of the states lies in shells that aren't named, such as most elements' outer s, or in no orbital, as between the atoms.", "The remaining notes are on the crystal's structure and ground state.", "In a crystal of molecules, the gap in r²SCAN+rVV10 was typically 35 to 45% narrower than by G₀W₀ in our tests."], "structure": {"cell": {"a": 8.293, "b": 5.356, "c": 14.816, "beta": 91.36}, "sites": [["C", "4g", 0.1898, 0.0984, 0.4806], ["C", "4g", 0.2803, 0.4487, 0.4034], ["C", "4g", 0.4174, 0.384, 0.8771], ["C", "4g", 0.424, 0.2626, 0.2232], ["H", "4g", 0.0528, 0.3472, 0.7955], ["H", "4g", 0.1034, 0.213, 0.5162], ["H", "4g", 0.1125, -0.0176, 0.2093], ["H", "4g", 0.1324, 0.0141, 0.4211], ["H", "4g", 0.2419, -0.0421, 0.5255], ["H", "4g", 0.3805, 0.2749, 0.8179], ["H", "4g", 0.4368, 0.251, 0.9326], ["O", "2e", 0, 0.7602, 0.25], ["O", "4g", 0.1401, 0.502, 0.8848], ["O", "4g", 0.1799, 0.125, 0.1898], ["O", "4g", 0.3231, 0.2519, 0.4526], ["N", "4g", 0.3159, 0.1021, 0.2441], ["S", "4g", 0.3866, 0.4758, 0.1349]], "relaxed_in": "r²SCAN+rVV10", "starting_structure": "a measured one from the Crystallography Open Database"}, "values": {"filled_shells": {"C 2p": {"electrons_per_atom": 2.5, "centre_eV": -5.7, "lower_mark_eV": -8.8, "upper_mark_eV": -2.6}, "H 1s": {"electrons_per_atom": 0.5, "centre_eV": -5.85, "lower_mark_eV": -9.0, "upper_mark_eV": -3.1}, "O 2p": {"electrons_per_atom": 4.5, "centre_eV": -4.55, "lower_mark_eV": -8.4, "upper_mark_eV": -1.5}, "N 2p": {"electrons_per_atom": 3.2, "centre_eV": -4.09, "lower_mark_eV": -8.0, "upper_mark_eV": -0.5}, "S 3p": {"electrons_per_atom": 3.9, "centre_eV": -2.71, "lower_mark_eV": -7.1, "upper_mark_eV": -0.1}}, "shares_within_0.3_eV_of_the_valence_band_top_percent": {"S 3p": 46, "O 2p": 24, "N 2p": 18, "C 2p": 9, "H 1s": 1, "the rest": 2}, "shares_within_0.3_eV_of_the_conduction_band_bottom_percent": {"C 2p": 35, "N 2p": 31, "S 3p": 11, "O 2p": 10, "H 1s": 2, "the rest": 10}, "shares_of_the_highest_filled_state_percent": {"S 3p": 44, "O 2p": 25, "N 2p": 19, "C 2p": 8, "H 1s": 1, "the rest": 2}, "shares_of_the_lowest_empty_state_percent": {"N 2p": 38, "C 2p": 33, "S 3p": 10, "O 2p": 10, "H 1s": 2, "the rest": 8}}, "ground_state": {"method": "r²SCAN+rVV10", "program": "our DFT code", "energy_above_hull_meV_per_atom": 315, "magnetic_order": "none"}, "notes_on_the_results": {"notes": ["The remaining notes are on the crystal's structure and ground state.", "Its volume ends 7% smaller than in the measured structure from which it began. The calculation leaves out thermal and zero-point expansion."]}, "run_times": {"this_property": ["Our DFT code, r²SCAN+rVV10 single point with density of states (66 atoms, 45 k-points, 308-point k-mesh for the density of states): 92 s on 16 vCPUs (AMD EPYC)."]}}